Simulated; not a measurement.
{"material": "BaIn", "space_group": "Cmcm (63)", "method": "Plane-wave PAW DFT in our DFT code, on a perfect, fully ordered crystal, which may really be disordered, or stable only at another pressure or temperature. The main method, r²SCAN, relaxed it at 0 K within its space group, and searched its primitive cell for a lower electronic or magnetic state. Its Fermi surface is in r²SCAN, PBEsol, LAK (the meta-GGA of Lebeda, Aschebrock and Kümmel), HSE06 and r²SCAN with spin–orbit coupling, all from that structure and any moments, with no further search. Spin–orbit coupling is left out unless it's named. The interpolated bands were cut into sheets at a row of energies, for a thermal mean at 295 K, and Chambers's formula was summed over the electrons' semiclassical orbits on them, without magnetic breakdown. Except in any section on phonons, the scattering isn't calculated. Every state is assumed to have either the same mean free path λ or the same relaxation time, whose size then cancels from the weak-field Hall coefficient. The Hall tensors for assumed scattering in r²SCAN, PBEsol, LAK, HSE06 and r²SCAN with spin–orbit coupling, at 295 K, and any bands' parts of them, come instead from further runs, in which our own code summed the weak-field limit of Chambers's formula over the sheets' triangles, with no orbits. Those sheets were cut at the usual accuracy.", "definitions": "The Hall tensor R is that of E = (R B) × J, and is negative for electrons. Its mean is a third of its trace. The Hall density is 1/|eR|, from that mean, and counts the carriers only for a single round pocket. ρλ is the resistivity times an equal path, and its mean is that of the mean conductivity. The Hall mobility is the size of the mean R over the mean resistivity, so in an anisotropic metal it mixes directions. It's left out where the anisotropy is extreme, or puts it above the mobility for every choice of axes. The ballistic conductance is per area of the named plane. x lies along a, y in the plane of a and b, and z at right angles to both.", "tests": "Our tests, as shares of a Hall tensor's largest component (or of 0.5e-10 m³/C, if that is more), for assumed scattering: in the main method, finer meshes and sheets moved about 4,000 metals' tensors at 0 K by a median 0.3%, about one in 100 by over 10%, and the worst by 56%. Our own sum over the triangles stands in for the orbits where the usual sheets failed, where ρλ differs over tenfold between directions, or where the tensors at 0 and 295 K lie very far apart. In PBEsol, VASP with BoltzTraP2 repeated 131 cells of up to 8 atoms within a median 2.5% for equal paths and 5% for equal times, though a tenth were over about 20% off, and the worst 73%. The finer settings moved the mean transverse magnetoresistance at 100 T nm by a median 0.3% of itself and up to 20%, where it's over 0.001%. HSE06's k-mesh is twice as coarse as the others', and neither it nor the phonons' meshes were tested.", "lab_check": "Our Hall coefficients missed their lab check, which was fixed beforehand for equal paths. In 15 nonmagnetic compounds at room temperature, two of them silicides and none an aluminide, the main method's differed from the measured ones by a median 59%, with one sign wrong, and 5 of 14 elements' signs were wrong too. For equal times the compounds' differed by 57%, with no sign wrong. With the phonons' own scattering they differed by 39%, with no sign wrong, in the 14 that gave a value. Most of the measurements are of films or were read off figures, and three doubtful ones were left out. Other studies of three of our worst misses, which we looked for only afterwards, differ from those used by up to tenfold and lie nearer to ours, so these figures may overstate our errors up to twofold.", "doubts": ["Some of these results are doubtful; see the notes after them."], "with_the_phonons'_scattering": "Its phonons weren't calculated, so its stability is unchecked too.", "Hall_coefficient_at_295_K_for_assumed_scattering_1e-10_m3_C": {"r²SCAN": {"equal_mean_free_paths": {"field along a": 7.62, "field along b": 4.66, "field along c": -6.1, "mean": 2.06}, "equal_relaxation_times": {"field along a": -10.6, "field along b": 1.31, "field along c": -19.6, "mean": -9.63}}, "PBEsol": {"equal_mean_free_paths": {"field along a": 0.0, "field along b": 4.2, "field along c": -10.4, "mean": -2.06}, "equal_relaxation_times": {"field along a": -17.3, "field along b": -3.62, "field along c": -15.3, "mean": -12.1}}, "LAK": {"equal_mean_free_paths": {"field along a": 5.66, "field along b": 1.98, "field along c": -6.46, "mean": 0.396}, "equal_relaxation_times": {"field along a": -7.27, "field along b": 0.442, "field along c": -19.9, "mean": -8.92}}, "HSE06": {"equal_mean_free_paths": {"field along a": 5.96, "field along b": -0.051, "field along c": -2.89, "mean": 1.01}, "equal_relaxation_times": {"field along a": -13.1, "field along b": -0.566, "field along c": -19.3, "mean": -11.0}}, "r²SCAN with spin–orbit coupling": {"equal_mean_free_paths": {"field along a": 7.36, "field along b": 5.95, "field along c": -8.08, "mean": 1.74}, "equal_relaxation_times": {"field along a": -10.9, "field along b": 0.643, "field along c": -20.3, "mean": -10.2}}}, "its_mean_for_equal_paths": {"sign": "The methods disagree on its sign.", "range_across_methods_1e-10_m3_C": 4.12, "as_percent_of_their_mean_size": 280.0, "equal_times_give_the_opposite_sign_in": ["r²SCAN", "LAK", "HSE06", "r²SCAN with spin–orbit coupling"]}, "from_that_mean": {"PBEsol": {"sign": "as of electrons", "Hall_density_1e22_per_cm3": 3.03, "Hall_density_per_atom": 1.11, "Hall_mobility_for_each_nm_of_path_cm2_V_s": 0.399}}, "by_band_in_r²SCAN_for_equal_paths": {"about": "The bands near the Fermi level, upwards in energy, but for those with next to no part. Two that a screw axis sticks together on a face of the zone count as one.", "bands": [{"percent_of_the_conductivity": 59.1, "part_of_the_mean_Hall_coefficient_1e-10_m3_C": 29.0}, {"percent_of_the_conductivity": 40.9, "part_of_the_mean_Hall_coefficient_1e-10_m3_C": -26.9}]}, "magnetoresistance": {"about": "The rise of the resistivity in a field, in % and to no finer than 0.001, for equal paths. It depends only on the field times the path. A mean is over fields and currents along x, y and z. These values have no lab check.", "transverse_mean": {"r²SCAN": {"100 T nm": 3.4, "1000 T nm": 100.0}, "PBEsol": {"100 T nm": 3.5, "1000 T nm": 98.0}, "LAK": {"100 T nm": 3.3, "1000 T nm": 100.0}, "HSE06": {"100 T nm": 3.5, "1000 T nm": 110.0}, "r²SCAN with spin–orbit coupling": {"100 T nm": 3.3, "1000 T nm": 100.0}}, "longitudinal_mean": {"r²SCAN": {"100 T nm": 1.4, "1000 T nm": 19.0}, "PBEsol": {"100 T nm": 1.4, "1000 T nm": 19.0}, "LAK": {"100 T nm": 1.2, "1000 T nm": 17.0}, "HSE06": {"100 T nm": 1.4, "1000 T nm": 18.0}, "r²SCAN with spin–orbit coupling": {"100 T nm": 1.2, "1000 T nm": 18.0}}, "in_r²SCAN_at_100_T_nm": {"field along x": {"current along x": 1.6, "current along y": 2.8, "current along z": 2.1}, "field along y": {"current along x": 5.9, "current along y": 1.4, "current along z": 3.4}, "field along z": {"current along x": 4.0, "current along y": 2.5, "current along z": 1.0}}}, "Fermi_surface": {"r²SCAN": {"rho_lambda_1e-16_ohm_m2": {"along a": 57.7, "along b": 69.1, "along c": 57.9, "mean": 61.1}, "mean_speed_1e5_m_s": 5.01, "ballistic_conductance_1e15_S_m2": {"(001)": 0.122, "(100)": 0.121, "(010)": 0.108, "(110)": 0.122, "(101)": 0.13, "(011)": 0.122, "(111)": 0.128}}, "PBEsol": {"rho_lambda_1e-16_ohm_m2": {"along a": 46.5, "along b": 54.7, "along c": 54.6, "mean": 51.7}, "mean_speed_1e5_m_s": 4.72, "ballistic_conductance_1e15_S_m2": {"(001)": 0.135, "(100)": 0.148, "(010)": 0.132, "(110)": 0.149, "(101)": 0.149, "(011)": 0.137, "(111)": 0.148}}, "LAK": {"rho_lambda_1e-16_ohm_m2": {"along a": 54.8, "along b": 66.8, "along c": 57.3, "mean": 59.2}, "mean_speed_1e5_m_s": 4.97, "ballistic_conductance_1e15_S_m2": {"(001)": 0.123, "(100)": 0.126, "(010)": 0.112, "(110)": 0.127, "(101)": 0.134, "(011)": 0.124, "(111)": 0.132}}, "HSE06": {"rho_lambda_1e-16_ohm_m2": {"along a": 60.8, "along b": 71.9, "along c": 56.5, "mean": 62.4}, "mean_speed_1e5_m_s": 5.57, "ballistic_conductance_1e15_S_m2": {"(001)": 0.123, "(100)": 0.115, "(010)": 0.104, "(110)": 0.118, "(101)": 0.129, "(011)": 0.123, "(111)": 0.127}}, "r²SCAN with spin–orbit coupling": {"rho_lambda_1e-16_ohm_m2": {"along a": 58.7, "along b": 70.2, "along c": 57.9, "mean": 61.8}, "mean_speed_1e5_m_s": 4.97, "ballistic_conductance_1e15_S_m2": {"(001)": 0.122, "(100)": 0.119, "(010)": 0.106, "(110)": 0.12, "(101)": 0.129, "(011)": 0.122, "(111)": 0.127}}}, "at_0_K": {"Hall_coefficient_1e-10_m3_C": {"r²SCAN": {"equal_mean_free_paths": {"field along a": 10.5, "field along b": 14.9, "field along c": 22.4, "mean": 15.9}, "equal_relaxation_times": {"field along a": -10.7, "field along b": 7.47, "field along c": -19.5, "mean": -7.6}}, "PBEsol": {"equal_mean_free_paths": {"field along a": 3.1, "field along b": 14.2, "field along c": 2.29, "mean": 6.52}, "equal_relaxation_times": {"field along a": -16.2, "field along b": -1.99, "field along c": -13.0, "mean": -10.4}}, "LAK": {"equal_mean_free_paths": {"field along a": 4.33, "field along b": 3.72, "field along c": 0.058, "mean": 2.7}, "equal_relaxation_times": {"field along a": -7.59, "field along b": 4.52, "field along c": -20.1, "mean": -7.74}}, "HSE06": {"equal_mean_free_paths": {"field along a": 5.8, "field along b": 3.73, "field along c": -1.22, "mean": 2.77}, "equal_relaxation_times": {"field along a": -13.6, "field along b": 4.01, "field along c": -19.4, "mean": -9.64}}, "r²SCAN with spin–orbit coupling": {"equal_mean_free_paths": {"field along a": 10.4, "field along b": 15.4, "field along c": 7.84, "mean": 11.2}, "equal_relaxation_times": {"field along a": -10.6, "field along b": 6.86, "field along c": -20.8, "mean": -8.18}}}, "largest_change_of_a_component_with_finer_meshes_and_sheets_in_r²SCAN": {"equal_mean_free_paths": {"1e-10_m3_C": 0.082, "percent_of_the_largest_component": 0.4}, "equal_relaxation_times": {"1e-10_m3_C": 0.039, "percent_of_the_largest_component": 0.2}}}, "copper_calculated_likewise": {"Hall_coefficient_at_295_K_1e-10_m3_C": {"with_the_phonons'_scattering": {"r²SCAN": -0.399, "PBEsol": -0.389, "RPBE": -0.477}, "equal_mean_free_paths": {"r²SCAN": -0.357, "PBEsol": -0.358, "LAK": -0.35, "HSE06": -0.375}, "equal_relaxation_times": {"r²SCAN": -0.452, "PBEsol": -0.453, "LAK": -0.444, "HSE06": -0.472}}, "transverse_magnetoresistance_at_100_T_nm_percent": {"r²SCAN": 0.027, "PBEsol": 0.027, "LAK": 0.027, "HSE06": 0.028}}, "structure_in_r²SCAN": {"conventional_cell": {"lengths_A": [8.2462, 12.694, 5.5805], "angles_deg": [90.0, 90.0, 90.0]}, "primitive_vectors_A": [[4.1231, -6.347, 0.0], [4.1231, 6.347, 0.0], [0.0, 0.0, 5.5805]], "fractional_sites": [["Ba", 0.8738, 0.1262, 0.25], ["Ba", 0.1262, 0.8738, 0.75], ["Ba", 0.3219, 0.6781, 0.25], ["Ba", 0.6781, 0.3219, 0.75], ["In", 0.7744, 0.6213, 0.25], ["In", 0.2256, 0.3787, 0.75], ["In", 0.3787, 0.2256, 0.25], ["In", 0.6213, 0.7744, 0.75]]}, "notes_on_the_results": {"doubts": ["The mean Hall coefficient's sign depends on the scattering: r²SCAN's for equal paths is the opposite of that for equal times, and so may be wrong.", "In r²SCAN its bands' parts of the mean Hall coefficient for equal paths nearly cancel, so unequal scattering could change even its sign.", "In r²SCAN, HSE06 and r²SCAN with spin–orbit coupling the Hall tensor's terms change sharply with energy, which our row of energies may not resolve, so at 295 K it may be 10% off or more."]}, "run_times": ["r²SCAN relaxation of the crystal, with a search for lower electronic states, in our DFT code (8 atoms): 154 s on 32 vCPUs (AMD EPYC 9755).", "r²SCAN Fermi sheets at 295 K, with their orbits in a magnetic field, in our DFT code (8 atoms): 113 s on 16 vCPUs (AMD EPYC).", "r²SCAN Fermi sheets at 0 K, with their orbits in a magnetic field, in our DFT code, 2 runs (8 atoms): 22 to 120 s each on 16 vCPUs (AMD EPYC, Intel Xeon).", "PBEsol Fermi sheets at 295 K, with their orbits in a magnetic field, in our DFT code (8 atoms): 102 s on 16 vCPUs (AMD EPYC).", "PBEsol Fermi sheets at 0 K, with their orbits in a magnetic field, in our DFT code (8 atoms): 56 s on 16 vCPUs (Intel Xeon).", "LAK Fermi sheets at 295 K, with their orbits in a magnetic field, in our DFT code (8 atoms): 191 s on 16 vCPUs (Intel Xeon).", "LAK Fermi sheets at 0 K, with their orbits in a magnetic field, in our DFT code (8 atoms): 57 s on 16 vCPUs (Intel Xeon).", "HSE06 Fermi sheets at 295 K, with their orbits in a magnetic field, in our DFT code (8 atoms): 94 s on 16 vCPUs (AMD EPYC).", "HSE06 Fermi sheets at 0 K, with their orbits in a magnetic field, in our DFT code (8 atoms): 80 s on 16 vCPUs (AMD EPYC 9755).", "r²SCAN with spin–orbit coupling Fermi sheets at 295 K, with their orbits in a magnetic field, in our DFT code (8 atoms): 403 s on 16 vCPUs (Intel Xeon).", "r²SCAN with spin–orbit coupling Fermi sheets at 0 K, with their orbits in a magnetic field, in our DFT code (8 atoms): 121 s on 16 vCPUs (AMD EPYC 9755).", "r²SCAN Fermi sheets at 295 K, for the sum over their triangles, in our DFT code (8 atoms): 119 s on 16 vCPUs (Intel Xeon).", "PBEsol Fermi sheets at 295 K, for the sum over their triangles, in our DFT code (8 atoms): 117 s on 16 vCPUs (Intel Xeon).", "LAK Fermi sheets at 295 K, for the sum over their triangles, in our DFT code (8 atoms): 73 s on 16 vCPUs (AMD EPYC).", "HSE06 Fermi sheets at 295 K, for the sum over their triangles, in our DFT code (8 atoms): 131 s on 16 vCPUs (AMD EPYC).", "r²SCAN with spin–orbit coupling Fermi sheets at 295 K, for the sum over their triangles, in our DFT code (8 atoms): 402 s on 16 vCPUs (Intel Xeon)."]}